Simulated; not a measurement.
{"formula": "Te2BrCl", "space_group": "C2/m", "property": "refractive index and optical absorption", "method": {"name": "r²SCAN+rVV10 by independent particles, moved to HSE06's gap, without excitons, local fields, phonons or spin–orbit coupling", "program": "dft", "known_error": "In our tests on 54 crystals with direct gaps over 1.2 eV, it missed the refractive index measured below the gap by 3% on average, while Abbe numbers were about a quarter too high, and absorption near the edge was often only half the measured."}, "notes": ["Local fields would lower the index and the absorption most for light polarised perpendicular to its chains. If p, d or f levels of Te form a band edge, spin–orbit coupling mixes them, which can brighten a weak or forbidden transition, though not one that parity forbids, and can shrink the spread between polarisations.", "The onsets share the error of HSE06's gap. In our tests on 150 semiconductors to which it gave 1 to 4 eV, HSE06 missed the measured gap by 0.3 eV on average, and was up to about 1 eV too narrow in ionic ones.", "Coordinates of k are in the reciprocal axes of the conventional cell."], "caution": "Some of these results are doubtful; see the notes after them.", "structure": {"cell": {"a": 14.374, "b": 4.089, "c": 10.879, "beta": 127.8}, "sites": [["Te", "4i", 0.0759, 0, 0.3449], ["Te", "4i", 0.3028, 0, 0.6976], ["Br", "4i", 0.3464, 0, 0.3068], ["Cl", "4i", 0.0923, 0, 0.9286]], "relaxed_in": "r²SCAN+rVV10", "starting_structure": "a calculated one, made by putting other elements into a structure from the Materials Project or the Crystallography Open Database and relaxing it with the learned potential PET-OMat"}, "values": {"refractive_index_at_long_wavelengths": 3.2, "electronic_permittivity": 10.3, "refractive_index_at_589_nm": 4.22, "refractive_index_at_589_nm_by_polarisation": {"nearly perpendicular to the ab plane": 3.34, "at 9° from a": 4.38, "along b": 4.83}, "birefringence_at_long_wavelengths": 0.646, "birefringence_at_589_nm": 1.485, "abbe_number": null, "onset_of_direct_absorption_at_1_per_μm_eV": 1.94, "onset_above_band_gap_eV": 0.5, "onset_of_direct_absorption_at_10_per_μm_eV": 2.3, "direct_absorption_at_589_nm_per_μm": 6.2, "efficiency_of_an_ideal_solar_cell_0.5_μm_thick_by_direct_absorption_percent": 20.0}, "ground_state": {"method": "r²SCAN+rVV10", "program": "dft", "energy_above_hull_meV_per_atom": 22, "magnetic_order": "none"}, "notes_on_the_results": {"notes": ["Every transition is moved up by 0.39 eV, which makes the least direct gap 1.51 eV, as in HSE06. The band gap in HSE06 is 1.44 eV, and without phonons nothing is absorbed between the two.", "The transition across r²SCAN+rVV10's least direct gap, at the zone-boundary point k = (1, 0, −0.5), is forbidden or nearly so: its Kane energy 2|p|²/m is under 0.01 eV. The first transition at that point whose mean Kane energy is 1 eV or more lies 0.53 eV higher.", "Direct absorption that is under 1 per μm, but can still matter in a thick piece, begins at the least direct gap of 1.51 eV.", "Some polarisation reaches 1 per μm at 1.85 eV, and at 2.03 eV all of them do, a spread of 0.18 eV. The first polarisation lies at 27° from a and the last nearly perpendicular to the ab plane, 59° apart.", "Up to 9 eV, the mean ε₂, smoothed by 0.1 eV, has peaks of 20 at 3.5 eV and 2.9 at 7.7 eV.", "Light of 589 nm lies above the direct gap, so the index there is the real part of a complex one, which we haven't tested and which can change fast with the wavelength. The mean index rises by 0.5552 from 656 to 486 nm, for an Abbe number of 5.8, which doesn't count, since the crystal absorbs at or near those wavelengths.", "Sunlight (AM1.5G) offers 31.2 mA/cm² above the band gap of 1.44 eV, of which a film 500 nm thick on a mirror, with no reflection at its front, absorbs 19.2 by direct transitions. With only the radiative loss of a perfect absorber with that gap, a film's efficiency would be 20.0%.", "Spin–orbit coupling, which is left out, narrows the least direct gap by 0.19 eV, and may move the onsets by as much. The absorption at 589 nm could then be much stronger.", "The remaining notes are on the crystal's structure and ground state.", "The crystal's relaxation moved far from the starting structure.", "At its size, the gap in r²SCAN+rVV10 is typically 20 to 40% too narrow, by our tests, and can be under half the real one."]}, "run_times": {"this_property": ["HSE06 single point with band energies (8 atoms, 81 k-points, bands at 5 k-points): 25 s on 16 vCPUs (AMD EPYC).", "r²SCAN+rVV10 single point with independent-particle optics (8 atoms, 81 k-points, 91 bands, k·p interpolation between the k-points): 41 s on 4 vCPUs (AMD EPYC).", "r²SCAN+rVV10 single point with independent-particle optics (8 atoms, 81 k-points, 1 k-point for the optics, 14 empty bands): 49 s on 4 vCPUs (Intel Xeon).", "Together these used 13 vCPU-minutes."]}}